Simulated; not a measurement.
{"formula": "BiMnO3", "space_group": "C2/c", "property": "the phonon spectrum, its stability, and the vibrational entropy and zero-point energy", "method": {"name": "harmonic phonons, starting from the crystal as relaxed in r²SCAN+U (U = 1.7 eV on Mn)", "program": "dft", "settings": {"functional": "PBEsol"}, "run_in": "PBEsol", "as_run": ["The crystal was first relaxed again in that method, from 12.49 to 11.89 Å³ per atom. There it has lost its gap, so these are the phonons of another electronic state. Its largest moment there is 3.38 μB, where r²SCAN+U gave 3.42."], "by_quantity": ["standard entropy: PBEsol, harmonic, at 298 K, on the crystal relaxed again in that", "heat capacity: PBEsol, harmonic, at constant volume, at 298 K, on the crystal relaxed again in that", "highest phonon at Γ without LO–TO splitting: PBEsol, harmonic, on the crystal relaxed again in that"], "in_general": "Force constants come from frozen waves, after relaxing the crystal again if the functional is another, and the LO–TO splitting from Born charges. Anharmonicity is left out, so a structure that heat keeps stable can have imaginary modes. Soft modes depend strongly on the cell, and therefore on the functional. Nine in ten simple crystals' entropies lie within 6% of measured ones (76 tests; CRC Handbook; Robie and Hemingway, 1995). The DFT code gives the forces and Born charges. Our own scripts find the force constants and frequencies at the calculated wavevectors. phonopy interpolates between them, and the scripts sum over its modes."}, "notes": ["Dispersion: every mode's frequency in cm⁻¹ along three lines from Γ, in the reciprocal axes of the conventional cell, up to the wave that doubles the primitive cell. A point with * is interpolated."], "values": {"has_no_imaginary_phonon_by_PBEsol": true, "lowest_optical_phonon_at_Γ_(negative_if_imaginary)_by_PBEsol_in_cm⁻¹": 45, "highest_phonon_at_Γ_without_the_LO_shift_by_PBEsol_in_cm⁻¹": 528, "lowest_phonon_among_the_waves_that_double_the_cell_(negative_if_imaginary)_by_PBEsol_in_cm⁻¹": 27, "most_imaginary_phonon_(negative_or_0_if_there_is_none)_by_PBEsol_in_cm⁻¹": 0, "top_of_the_phonon_spectrum_by_PBEsol_in_cm⁻¹": 531, "mean_phonon_frequency_by_PBEsol_in_cm⁻¹": 273, "ratio_of_the_lowest_phonon_gap's_upper_edge_to_its_lower_(1_if_there_is_no_gap)_by_PBEsol": 1, "zero-point_energy_by_PBEsol_in_meV_per_atom": 50.8, "vibrational_entropy_at_298_K_by_PBEsol_in_J/(K·mol_of_atoms)": 25.0, "harmonic_heat_capacity_at_298_K_by_PBEsol_in_J/(K·mol_of_atoms)": 21.1}, "structure": {"cell": {"a": 9.582, "b": 5.634, "c": 9.891, "beta": 110.74}, "sites": [["Bi", "8f", 0.1366, 0.2163, 0.626], ["Mn", "4c", 0.25, 0.25, 0], ["Mn", "4e", 0, 0.2131, 0.25], ["O", "8f", 0.0981, 0.173, 0.0813], ["O", "8f", 0.1465, 0.4323, 0.3685], ["O", "8f", 0.147, 0.0455, 0.8358]], "relaxed_in": "r²SCAN+U (U = 1.7 eV on Mn)", "starting_structure": "a calculated one from the Materials Project"}, "notes_on_the_results": {"notes": ["Harmonic phonons with PBEsol, by frozen waves at 6 distinct wavevectors, interpolated by phonopy from a superlattice that is at least 10 Å across. The softest waves were calculated again with more k-points. The crystal was first relaxed again in that method, from 12.49 to 11.89 Å³ per atom. There it has lost its gap, so these are the phonons of another electronic state. Its largest moment there is 3.38 μB, where r²SCAN+U gave 3.42. The electrons are smeared by 0.15 eV, which weakens any anomaly that comes from the Fermi surface.", "Structure in PBEsol: {\"group\": \"C2/c\", \"cell\": {\"a\": 9.485, \"b\": 5.498, \"c\": 9.618, \"beta\": 108.56}, \"sites\": [[\"Bi\", \"8f\", 0.133, 0.2178, 0.6271], [\"Mn\", \"4c\", 0.25, 0.25, 0], [\"Mn\", \"4e\", 0, 0.2358, 0.25], [\"O\", \"8f\", 0.089, 0.1945, 0.0862], [\"O\", \"8f\", 0.1538, 0.4633, 0.374], [\"O\", \"8f\", 0.1472, 0.0331, 0.8425]]} Neighbours: Bi has 8 O at 2.26 to 2.95 Å [2 more O at 3.11 to 3.19 Å]. Mn1 has 6 O (2 at 1.93, 2 at 1.98 and 2 at 2.02 Å) [MnO₆ octahedron, angles 84 to 96°]. Mn2 has 6 O (2 at 2.00, 2 at 2.02 and 2 at 2.03 Å) [MnO₆ octahedron, angles 82 to 103°]. O1 has 2 Mn at 1.98 and 2.02 Å (151° apart) and 2 Bi at 2.32 and 2.43 Å. O2 has 2 Mn at 2.00 and 2.02 Å (162° apart) and 3 Bi (1 at 2.26, 1 at 2.84 and 1 at 2.91 Å). O3 has 2 Mn at 1.93 and 2.03 Å (154° apart) and 3 Bi (1 at 2.27, 1 at 2.65 and 1 at 2.95 Å). The shortest Bi–Mn distance is 3.19 Å, Bi–Bi 3.76 Å and Mn–Mn 3.86 Å.", "Stability: no mode is imaginary at the wavevectors that were calculated, and the interpolation finds none between them, though it can miss a weak instability to a uniform strain.", "At Γ the optical modes are at 45, 56, 62, 64, 75, 78, 83, 85, 92, 92, 95, 118, 134, 175, 176, 187, 210, 213, 220, 241, 247, 249, 249, 256, 263, 269, 276, 286, 287, 295, 296, 320, 322, 323, 325, 330, 330, 334, 342, 345, 354, 357, 371, 382, 403, 410, 411, 420, 433, 442, 464, 482, 488, 495, 503, 517 and 528 cm⁻¹. The whole spectrum's top is 531 cm⁻¹.", "On the zone's boundary, where a wave doubles the cell, the lowest mode at each point is 27 cm⁻¹ at q = (1, 0, 0), 36 cm⁻¹ at q = (0, 0, 1/2), 46 cm⁻¹ at q = (1/2, 1/2, 1/2), 48 cm⁻¹ at q = (1/2, 1/2, 0) and 50 cm⁻¹ at q = (1, 0, 1/2). The softest has 55% of its kinetic energy on O and 44% on Bi. O moves furthest. Here q is in the reciprocal axes of the conventional cell.", "The spectrum has no gap wider than 6 cm⁻¹.", "The mean frequency is 273 cm⁻¹. By element it is 91 for Bi, 267 for Mn and 336 for O. At 298 K the root-mean-square displacement along one axis, averaged over all directions, is 0.087 Å for Bi, 0.068 Å for Mn and 0.102 Å for O.", "The zero-point energy is 50.8 meV per atom, and the vibrational free energy, with it, is 13 meV per atom at 298 K, −92 at 600 K and −289 at 1000 K. At 298 K the entropy is 25.0 and the heat capacity at constant volume 21.1 J/(K·mol of atoms), which is 85% of 3R. These leave out anharmonicity, thermal expansion, the electrons' part and the spins' part.", "Along (ζ, 0, 0), ζ = 0: 0 (×3), 45, 56, 62, 64, 75, 78, 83, 85, 92, 92, 95, 118, 134, 175, 176, 187, 210, 213, 220, 241, 247, 249, 249, 256, 263, 269, 276, 286, 287, 295, 296, 320, 322, 323, 325, 330, 330, 334, 342, 345, 354, 357, 371, 382, 403, 410, 411, 420, 433, 442, 464, 482, 488, 495, 503, 517, 528; ζ = 1/2*: 33, 41, 42, 60, 66, 67, 69, 78, 81, 85, 87, 95, 102, 107, 138, 153, 156, 167, 198, 207, 216, 219, 236, 239, 249, 250, 256, 269, 272, 273, 297, 298, 300, 303, 311, 313, 320, 333, 334, 343, 352, 360, 366, 367, 373, 380, 382, 399, 404, 413, 428, 447, 457, 466, 481, 485, 488, 501, 521, 524; ζ = 1: 27, 56, 56, 63, 63, 63, 69, 79, 82, 85, 92, 96, 109, 122, 132, 153, 157, 198, 200, 203, 206, 222, 244, 245, 247, 252, 257, 263, 277, 278, 285, 289, 302, 309, 311, 316, 323, 340, 345, 347, 356, 360, 377, 378, 382, 390, 394, 413, 418, 429, 445, 452, 458, 467, 478, 487, 489, 499, 511, 524.", "Along (0, ζ, 0), ζ = 0: as above; ζ = 1/2*: 50, 55, 61, 66, 68, 71, 75, 77, 85, 98, 98, 99, 129, 136, 160, 167, 175, 177, 177, 200, 204, 208, 223, 230, 234, 245, 252, 270, 278, 279, 289, 291, 301, 302, 319, 328, 336, 337, 343, 349, 360, 364, 366, 375, 378, 379, 391, 415, 421, 433, 436, 439, 443, 467, 472, 484, 491, 502, 519, 520; ζ = 1: 27, 56, 56, 63, 63, 63, 69, 79, 82, 85, 92, 96, 109, 122, 132, 153, 157, 198, 200, 203, 206, 222, 244, 245, 247, 252, 257, 263, 277, 278, 285, 289, 302, 309, 311, 316, 323, 340, 345, 347, 356, 360, 377, 378, 382, 390, 394, 413, 418, 429, 445, 452, 458, 467, 478, 487, 489, 499, 511, 524.", "Along (0, 0, ζ), ζ = 0: as above; ζ = 1/4*: 21, 22, 43, 47, 51, 66, 68, 72, 79, 80, 91, 92, 94, 95, 125, 141, 171, 172, 190, 203, 211, 220, 240, 246, 249, 252, 261, 262, 268, 279, 290, 297, 298, 298, 317, 319, 321, 323, 330, 337, 341, 343, 351, 359, 367, 369, 389, 390, 401, 407, 430, 435, 446, 472, 478, 483, 502, 503, 516, 525; ζ = 1/2: 36 (×2), 40 (×2), 66 (×2), 76 (×2), 78 (×2), 90 (×2), 94 (×2), 144 (×2), 162 (×2), 194 (×2), 218 (×2), 242 (×2), 254 (×2), 256 (×2), 279 (×2), 296 (×2), 309 (×2), 309 (×2), 321 (×2), 340 (×2), 346 (×2), 351 (×2), 372 (×2), 390 (×2), 413 (×2), 424 (×2), 457 (×2), 486 (×2), 506 (×2), 517 (×2)."]}, "run_times": {"this_calculation": ["PBEsol single point (20 atoms, 32 k-points, spin-polarised): 40 s on 4 vCPUs (Intel Xeon).", "PBEsol single point, 147 runs (spin-polarised): from 29 s (20 atoms, 405 k-points) to 77 min (40 atoms, 240 k-points) on 16 vCPUs, summing to 36 h.", "PBEsol single point, 17 runs (40 atoms, 432 k-points, spin-polarised): 12 to 36 min each on 32 vCPUs, summing to 4.8 h.", "PBEsol relaxation, 2 runs (20 atoms, spin-polarised): 2.0 min (160 k-points, 11 steps) and 4.2 min (405 k-points, 8 steps) on 16 vCPUs.", "phonopy, phonon spectrum and thermal properties from given force constants (20 atoms): 2 s on 4 vCPUs (AMD EPYC).", "phonopy, phonon dispersion from given force constants (20 atoms): 1 s on 4 vCPUs (AMD EPYC).", "Together these used 738 vCPU-hours."]}}